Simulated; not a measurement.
{"formula": "Sc4HfCu5", "space_group": "P4/mmm", "property": "orbital make-up of the electronic states", "method": {"name": "r²SCAN, with Löwdin's projections of the states", "program": "our DFT code", "known_error": "In our tests on 61 crystals, our DFT code and VASP agreed within 0.05 eV on a centre and 1 point on a share nine times in ten, but another choice of orbitals often changes a share by 10 to 60% of itself, and typically moves a centre by 0.1 eV, or by 0.3 for an early metal's d and 0.7 for a metal's p."}, "notes": ["Our DFT code projects the states on free atoms' orbitals, made orthogonal by Löwdin's method, and our own script averages over energy, so counts and shares are approximate.", "A shell's centre is the mean energy of the middle 80% of its filled states, over all its element's atoms, and its marks are the means around their 10% and 90% points. Its count includes its share of the bonds, so a formally empty shell has one too.", "Energies are from the Fermi level, and states are counted down to −12 eV, or −17 for Sc 3d and Hf 5d. A shell may have gaps between its marks, so its centre is a mean and needn't be a level. Weight in a distant band can pull a mark far out, and the centre too.", "Densities of states are of both spins, and are converged to about 5%, except beside narrow peaks and in dips. Those at the Fermi level are averaged over about 0.1 eV, so beside a steep edge they take in its tail.", "The rest of the states lies in shells that aren't named, such as most elements' outer s, or in no orbital, as between the atoms. Most metals' empty p shells aren't projected on, so their neighbours' counts and shares take in part of that weight.", "The d shell of Sc is wide enough to take in part of the neighbours' states, so its weight in the filled states and at the Fermi level can be too high.", "These states are calculated without spin–orbit coupling, which would split Hf 5d."], "caution": "The crystal's structure or ground state is in some doubt; see the notes after the results.", "structure": {"cell": {"a": 3.229, "c": 16.233}, "sites": [["Sc", "2g", 0, 0, 0.2007], ["Sc", "2g", 0, 0, 0.4001], ["Hf", "1a", 0, 0, 0], ["Cu", "1d", 0.5, 0.5, 0.5], ["Cu", "2h", 0.5, 0.5, 0.0966], ["Cu", "2h", 0.5, 0.5, 0.3008]], "relaxed_in": "r²SCAN", "starting_structure": "a calculated one from the Alexandria database"}, "values": {"filled_shells": {"Sc 3d": {"electrons_per_atom": 2.0, "centre_eV": -1.93, "lower_mark_eV": -4.2, "upper_mark_eV": -0.3}, "Hf 5d": {"electrons_per_atom": 3.3, "centre_eV": -2.35, "lower_mark_eV": -4.7, "upper_mark_eV": -0.3}, "Cu 3d": {"electrons_per_atom": 9.7, "centre_eV": -3.43, "lower_mark_eV": -4.0, "upper_mark_eV": -2.8}}, "states_at_the_fermi_level_per_eV_per_atom": 0.68, "mean_states_per_eV_per_atom_in_ranges_from_the_fermi_level": {"−1.5 to 0 eV": 0.61, "−0.3 to 0 eV": 0.64, "0 to 0.3 eV": 0.77, "0 to 1.5 eV": 0.87}, "shares_at_the_fermi_level_percent": {"Sc 3d": 46, "Hf 5d": 17, "Cu 3d": 9, "the rest": 28}, "states_at_the_fermi_level_per_eV_per_atom_of_its_element": {"Sc 3d": 0.78, "Hf 5d": 1.16, "Cu 3d": 0.12}}, "ground_state": {"method": "r²SCAN", "program": "our DFT code", "energy_above_hull_meV_per_atom": 18, "magnetic_order": "ferromagnetic", "kind_of_order_is_decided_in_this_method": false}, "notes_on_the_results": {"notes": ["Within 1.5 eV of the Fermi level the density of states, per eV and atom and averaged over about 0.1 eV, is highest (1.65) at +0.65 eV. It stays above half of that from +0.28 to +0.78 eV. Within 1.5 eV of the Fermi level it is lowest (0.14) at +0.95 eV.", "The remaining notes are on the crystal's structure and ground state.", "The magnetic order is undecided, since the lowest states are too close to rank with confidence. DFT often gives a metal weak moments that the real one lacks, so this one's may not be real."]}, "run_times": {"this_property": ["Our DFT code, r²SCAN single point with density of states (10 atoms, 363 k-points, 1,600-point k-mesh for the density of states, spin-polarised): 42 s on 16 vCPUs (AMD EPYC)."]}}